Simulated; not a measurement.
{"formula": "RbBi(SO4)2", "space_group": "R-3", "property": "spin–orbit splittings at the band edges", "method": {"name": "r²SCAN with spin–orbit coupling", "program": "dft", "known_error": "In our tests on 11 semiconductors with no atom heavier than tellurium, r²SCAN's split-off energies were typically 5% under the measured ones (in Carrier and Wei, arXiv:cond-mat/0403409), while its gaps are usually too narrow, and its spin splittings have had only one test against measurement (Sakano et al., arXiv:1205.3005)."}, "notes": ["The bands, and so the gap, were made self-consistent with spin–orbit coupling, with no atom moved.", "The crystal has an inversion, which with time reversal keeps every level twofold, so no band's spins are split.", "Coordinates of k are in the reciprocal axes of the conventional cell.", "The remaining notes are on the crystal's structure and ground state.", "With spin–orbit coupling a gap in r²SCAN is usually too narrow, so it needn't be nearer the real one than the gap without."], "structure": {"cell": {"a": 5.11, "c": 24.616}, "sites": [["Rb", "3a", 0, 0, 0], ["Bi", "3b", 0, 0, 0.5], ["S", "6c", 0, 0, 0.2451], ["O", "6c", 0, 0, 0.3039], ["O", "18f", -0.0076, 0.2703, 0.2237]], "relaxed_in": "r²SCAN", "starting_structure": "a calculated one, made by putting other elements into a structure from the Materials Project or the Crystallography Open Database and relaxing it with the learned potential PET-OMat"}, "values": {"r²SCAN_gap_without_the_coupling_eV": 5.08, "r²SCAN_gap_with_the_coupling_eV": 3.73, "valence_top_at": "near k = (0.31, −0.28, 0.46)", "conduction_bottom_at": "zone-boundary point k = (0, 0, 1.5)", "valence_spin_splitting_meV": 0, "valence_spin_splitting_coefficient_α_eV_Å": 0, "conduction_split_off_energy_eV": 2.08, "conduction_spin_splitting_meV": 0, "conduction_spin_splitting_coefficient_α_eV_Å": 0}, "ground_state": {"method": "r²SCAN", "program": "dft", "energy_above_hull_meV_per_atom": 0, "magnetic_order": "none"}, "notes_on_the_results": {"notes": ["Without the coupling, the conduction edge at the zone-boundary point k = (0, 0, 1.5) has three levels within 245 meV. With it, the second pair of levels there lies 1.92 eV higher than the first, and the third 2.27 eV higher. That fits one threefold level which the crystal field has split, with a split-off energy of 2.08 eV, though the levels' orbitals weren't examined.", "Without the coupling, the valence edge isn't a threefold level that lies clear of the other bands, so it gets no split-off energy.", "The remaining notes are on the crystal's structure and ground state.", "Without spin–orbit coupling, a wide gap in r²SCAN of an oxide of Bi is typically within about 10% of the measured edge of absorption."]}, "run_times": {"this_property": ["r²SCAN+SOC single point with band energies (12 atoms, 49 k-points, with a search for the band edges over many further k-points): 9 s on 16 vCPUs (AMD EPYC)."]}}